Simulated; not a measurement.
{"material": "monolayer α-In₂Se₃ (tetrahedral In down) on CuZn(110)", "family": "contacts to monolayer semiconductors", "design": {"channel": "tetra-down-In2Se3", "contact": "CuZn", "face": null}, "system": "monolayer α-In₂Se₃ (tetrahedral In down) on CuZn(110)", "channel": "α-In₂Se₃ (tetrahedral In down)", "contact": "CuZn", "contact_structure": "B2", "contact_face": "(110)", "method": "One unstrained sheet on a slab of the contact, relaxed in r²SCAN+rVV10 by our DFT code, with 0.1 eV of Gaussian smearing, from a structure that the learned potential PET-MAD had chosen and relaxed. The free sheet's HSE06 band edges, with spin–orbit shifts from r²SCAN in VASP, are placed by the electrostatic potential at the sheet's innermost atoms. The values are the cells' weighted mean.", "check_against_measurements": {"summary": "Against published spectra of 18 monolayers on clean conductors (such as those of Bruix et al.), hole barriers were 0.20 eV off (root mean square, and 0.64 at worst), and the change from one channel to another 0.13 eV off, while three monolayer transistors' electron barriers (Xing et al. and Liu et al.) were 0.16 to 0.63 eV under the calculated ones. The change from one contact to another is much less sure: in those spectra it was 0.23 eV off, no better than predicting no change (0.20), and in devices, mostly of thicker flakes that were calculated as one sheet, it was 0.34 eV off against 0.42, a gain that rests on one laboratory's series, with only 5 of 14 large calculated changes measured at half their size or more. One more measured contact gave no result, as its relaxation didn't settle. A later comparison, with one spectrum each of MoSSe, WSSe, PtTe₂, phosphorene, arsenene and PbI₂ (such as that of Sakano et al.), was worse: their hole barriers were 0.38 eV off (0.73 for phosphorene), and a change of channel 0.41 eV, against 0.73 for predicting none. Beyond those, only the dichalcogenides of Mo and W, PtSe₂, InSe and GaSe were compared. The other properties, the metallic compounds and most of the other contacts weren't.", "properties": {"electron barrier": {"bar": "missed, with an error of 0.23 eV in a change of contact in spectra, against 0.20 for predicting no change, though it met the bar in devices and, over all the spectra, for a change of channel", "least_change_taken_as_resolved": "0.45 eV"}, "hole barrier": {"bar": "missed, with an error of 0.23 eV in a change of contact in spectra, against 0.20 for predicting no change, though it met the bar in devices and, over all the spectra, for a change of channel", "least_change_taken_as_resolved": "0.45 eV"}}, "failed": {"a barrier's change between two contacts, against spectra": "an error in a change of 0.23 eV, against a bar of 0.40 and 0.20 for predicting no change, though it beat that against devices"}}, "limits": "This is an ideal, clean and static contact to an undoped sheet, unlike a metal that is evaporated straight onto one. The free sheet's edges are moved rigidly, which leaves out the contact's screening of the gap and the mixing of their states. Barriers read from transistors can be far lower. Only pure Fe, Co and Ni have spin, and no charge density wave is looked for, though a contact's free top layer can relax into one. The sheet can shift one thin slab's work function by up to about 0.3 eV.", "notes": ["its edges are moved with the potential at its middle, so once carriers enter a band that lies on one side, the barriers can be off by about 0.3 eV"], "caution": "Some of these results are doubtful; see the notes after them.", "definitions": "The electron barrier is the sheet's conduction edge less the Fermi level, and the hole barrier the Fermi level less its valence edge. The spacing is between the two facing planes of atoms. The work of separation parts the two without letting either relax.", "free_sheet": {"structure": "α", "lattice_A": [4.028, 4.028], "ionisation_energy_eV": 5.498, "electron_affinity_eV": 3.96}, "values": {"electron_barrier_eV": 0.292, "hole_barrier_eV": 1.245, "work_function_of_slab_underside_eV": 4.866, "vacuum_level_change_on_adding_sheet_eV": 0.766, "rigid_work_of_separation_J_per_m2": 0.46, "spacing_between_outer_planes_A": 2.724}, "cells": [{"contact_thickness": "5 planes", "contact_strains": [0.029, -0.0198], "area_A2": 84.3, "weight": 0.5, "values": {"electron_barrier_eV": 0.277, "hole_barrier_eV": 1.261, "work_function_of_slab_underside_eV": 4.861, "vacuum_level_change_on_adding_sheet_eV": 0.758, "rigid_work_of_separation_J_per_m2": 0.47, "spacing_between_outer_planes_A": 2.696}, "largest_force_eV_per_A": 0.028, "structure_from_learned_potential": {"cell_A": [[4.028, 0.0, 0.0], [0.0, 20.929, 0.0], [0.0, 0.0, 31.89]], "symbols": ["Se", "In", "Se", "In", "Se", "Se", "In", "Se", "In", "Se", "Se", "In", "Se", "In", "Se", "Se", "In", "Se", "In", "Se", "Se", "In", "Se", "In", "Se", "Se", "In", "Se", "In", "Se", "Zn", "Zn", "Zn", "Zn", "Zn", "Zn", "Zn", "Cu", "Cu", "Cu", "Cu", "Cu", "Cu", "Cu", "Zn", "Zn", "Zn", "Zn", "Zn", "Zn", "Zn", "Cu", "Cu", "Cu", "Cu", "Cu", "Cu", "Cu", "Zn", "Zn", "Zn", "Zn", "Zn", "Zn", "Zn", "Cu", "Cu", "Cu", "Cu", "Cu", "Cu", "Cu", "Zn", "Zn", "Zn", "Zn", "Zn", "Zn", "Zn", "Cu", "Cu", "Cu", "Cu", "Cu", "Cu", "Cu", "Zn", "Zn", "Zn", "Zn", "Zn", "Zn", "Zn", "Cu", "Cu", "Cu", "Cu", "Cu", "Cu", "Cu"], "positions_A": [[2.094, 15.181, 18.027], [2.097, 17.471, 19.381], [2.138, 17.505, 21.886], [4.157, 16.354, 23.601], [2.142, 15.18, 24.89], [4.114, 18.626, 18.098], [4.109, 21.006, 19.286], [4.153, 21.003, 21.798], [6.172, 19.837, 23.526], [4.158, 18.701, 24.854], [2.097, 22.176, 17.964], [2.102, 24.471, 19.325], [2.14, 24.502, 21.832], [4.157, 23.325, 23.506], [2.143, 22.165, 24.811], [4.119, 25.634, 18.043], [4.111, 27.949, 19.348], [4.155, 27.974, 21.853], [6.174, 26.82, 23.568], [4.16, 25.637, 24.844], [2.1, 29.072, 17.994], [2.086, 31.394, 19.316], [2.137, 31.462, 21.826], [4.16, 30.3, 23.525], [2.146, 29.15, 24.847], [4.102, 32.63, 18.117], [4.103, 34.978, 19.364], [4.151, 34.973, 21.873], [6.171, 33.8, 23.554], [4.156, 32.622, 24.837], [0.008, -0.012, 15.244], [0.007, 2.988, 15.26], [0.005, 5.989, 15.286], [0.01, 8.991, 15.261], [0.006, 11.967, 15.376], [0.011, 14.945, 15.257], [0.007, 17.931, 15.349], [2.021, 1.499, 15.327], [2.02, 4.489, 15.154], [2.02, 7.481, 15.288], [2.021, 10.482, 15.146], [2.022, 13.436, 15.162], [2.023, 16.456, 15.206], [2.022, 19.428, 15.148], [2.014, 0.0, 13.205], [2.014, 2.99, 13.205], [2.014, 5.98, 13.205], [2.014, 8.97, 13.205], [2.014, 11.96, 13.205], [2.014, 14.949, 13.205], [2.014, 17.939, 13.205], [0.0, 1.495, 13.2], [0.0, 4.485, 13.2], [0.0, 7.475, 13.2], [0.0, 10.465, 13.2], [0.0, 13.454, 13.2], [0.0, 16.444, 13.2], [0.0, 19.434, 13.2], [0.0, 0.0, 11.156], [0.0, 2.99, 11.156], [0.0, 5.98, 11.156], [0.0, 8.97, 11.156], [0.0, 11.96, 11.156], [0.0, 14.949, 11.156], [0.0, 17.939, 11.156], [2.014, 1.495, 11.193], [2.014, 4.485, 11.193], [2.014, 7.475, 11.193], [2.014, 10.465, 11.193], [2.014, 13.454, 11.193], [2.014, 16.444, 11.193], [2.014, 19.434, 11.193], [2.014, 0.0, 9.168], [2.014, 2.99, 9.168], [2.014, 5.98, 9.168], [2.014, 8.97, 9.168], [2.014, 11.96, 9.168], [2.014, 14.949, 9.168], [2.014, 17.939, 9.168], [0.0, 1.495, 9.114], [0.0, 4.485, 9.114], [0.0, 7.475, 9.114], [0.0, 10.465, 9.114], [0.0, 13.454, 9.114], [0.0, 16.444, 9.114], [0.0, 19.434, 9.114], [0.0, 0.0, 7.0], [0.0, 2.99, 7.0], [0.0, 5.98, 7.0], [0.0, 8.97, 7.0], [0.0, 11.96, 7.0], [0.0, 14.949, 7.0], [0.0, 17.939, 7.0], [2.014, 1.495, 7.17], [2.014, 4.485, 7.17], [2.014, 7.475, 7.17], [2.014, 10.465, 7.17], [2.014, 13.454, 7.17], [2.014, 16.444, 7.17], [2.014, 19.434, 7.17]]}, "structure_after_dft": {"cell_A": [[4.028, 0.0, 0.0], [0.0, 20.929, 0.0], [0.0, 0.0, 31.89]], "symbols": ["Se", "In", "Se", "In", "Se", "Se", "In", "Se", "In", "Se", "Se", "In", "Se", "In", "Se", "Se", "In", "Se", "In", "Se", "Se", "In", "Se", "In", "Se", "Se", "In", "Se", "In", "Se", "Zn", "Zn", "Zn", "Zn", "Zn", "Zn", "Zn", "Cu", "Cu", "Cu", "Cu", "Cu", "Cu", "Cu", "Zn", "Zn", "Zn", "Zn", "Zn", "Zn", "Zn", "Cu", "Cu", "Cu", "Cu", "Cu", "Cu", "Cu", "Zn", "Zn", "Zn", "Zn", "Zn", "Zn", "Zn", "Cu", "Cu", "Cu", "Cu", "Cu", "Cu", "Cu", "Zn", "Zn", "Zn", "Zn", "Zn", "Zn", "Zn", "Cu", "Cu", "Cu", "Cu", "Cu", "Cu", "Cu", "Zn", "Zn", "Zn", "Zn", "Zn", "Zn", "Zn", "Cu", "Cu", "Cu", "Cu", "Cu", "Cu", "Cu"], "positions_A": [[2.104, 15.209, 17.903], [2.098, 17.471, 19.316], [2.121, 17.504, 21.832], [4.14, 16.353, 23.516], [2.125, 15.164, 24.802], [4.112, 18.634, 18.031], [4.097, 21.022, 19.213], [4.132, 20.993, 21.737], [6.153, 19.838, 23.458], [4.139, 18.697, 24.795], [2.081, 22.173, 17.885], [2.092, 24.477, 19.232], [2.118, 24.498, 21.753], [4.136, 23.322, 23.414], [2.122, 22.17, 24.74], [4.106, 25.629, 17.922], [4.098, 27.938, 19.248], [4.131, 27.965, 21.768], [6.151, 26.814, 23.464], [4.136, 25.636, 24.758], [2.084, 29.058, 17.884], [2.091, 31.386, 19.216], [2.115, 31.452, 21.736], [4.135, 30.292, 23.424], [2.12, 29.145, 24.757], [4.104, 32.635, 18.016], [4.117, 34.997, 19.246], [4.135, 34.978, 21.77], [6.149, 33.797, 23.43], [4.134, 32.621, 24.731], [0.015, -0.013, 15.226], [0.013, 2.986, 15.244], [0.012, 5.988, 15.272], [0.016, 8.99, 15.229], [0.015, 11.962, 15.347], [0.015, 14.942, 15.235], [0.015, 17.939, 15.333], [2.028, 1.485, 15.332], [2.026, 4.489, 15.168], [2.029, 7.492, 15.308], [2.028, 10.48, 15.156], [2.03, 13.442, 15.175], [2.03, 16.445, 15.227], [2.029, 19.425, 15.163], [2.014, 0.0, 13.235], [2.014, 2.99, 13.235], [2.014, 5.98, 13.235], [2.014, 8.97, 13.235], [2.014, 11.96, 13.235], [2.014, 14.949, 13.235], [2.014, 17.939, 13.235], [0.0, 1.495, 13.23], [0.0, 4.485, 13.23], [0.0, 7.475, 13.23], [0.0, 10.465, 13.23], [0.0, 13.454, 13.23], [0.0, 16.444, 13.23], [0.0, 19.434, 13.23], [0.0, 0.0, 11.215], [0.0, 2.99, 11.215], [0.0, 5.98, 11.215], [0.0, 8.97, 11.215], [0.0, 11.96, 11.215], [0.0, 14.949, 11.215], [0.0, 17.939, 11.215], [2.014, 1.495, 11.232], [2.014, 4.485, 11.232], [2.014, 7.475, 11.232], [2.014, 10.465, 11.232], [2.014, 13.454, 11.232], [2.014, 16.444, 11.232], [2.014, 19.434, 11.232], [2.014, 0.0, 9.222], [2.014, 2.99, 9.222], [2.014, 5.98, 9.222], [2.014, 8.97, 9.222], [2.014, 11.96, 9.222], [2.014, 14.949, 9.222], [2.014, 17.939, 9.222], [0.0, 1.495, 9.19], [0.0, 4.485, 9.19], [0.0, 7.475, 9.19], [0.0, 10.465, 9.19], [0.0, 13.454, 9.19], [0.0, 16.444, 9.19], [0.0, 19.434, 9.19], [0.0, 0.0, 7.092], [0.0, 2.99, 7.092], [0.0, 5.98, 7.092], [0.0, 8.97, 7.092], [0.0, 11.96, 7.092], [0.0, 14.949, 7.092], [0.0, 17.939, 7.092], [2.014, 1.495, 7.254], [2.014, 4.485, 7.254], [2.014, 7.475, 7.254], [2.014, 10.465, 7.254], [2.014, 13.454, 7.254], [2.014, 16.444, 7.254], [2.014, 19.434, 7.254]]}}, {"contact_thickness": "6 planes", "contact_strains": [0.029, -0.0198], "area_A2": 84.3, "weight": 0.5, "values": {"electron_barrier_eV": 0.307, "hole_barrier_eV": 1.23, "work_function_of_slab_underside_eV": 4.871, "vacuum_level_change_on_adding_sheet_eV": 0.775, "rigid_work_of_separation_J_per_m2": 0.449, "spacing_between_outer_planes_A": 2.752}, "largest_force_eV_per_A": 0.017, "structure_from_learned_potential": {"cell_A": [[4.028, 0.0, 0.0], [0.0, 20.929, 0.0], [0.0, 0.0, 33.918]], "symbols": ["Se", "In", "Se", "In", "Se", "Se", "In", "Se", "In", "Se", "Se", "In", "Se", "In", "Se", "Se", "In", "Se", "In", "Se", "Se", "In", "Se", "In", "Se", "Se", "In", "Se", "In", "Se", "Zn", "Zn", "Zn", "Zn", "Zn", "Zn", "Zn", "Cu", "Cu", "Cu", "Cu", "Cu", "Cu", "Cu", "Zn", "Zn", "Zn", "Zn", "Zn", "Zn", "Zn", "Cu", "Cu", "Cu", "Cu", "Cu", "Cu", "Cu", "Zn", "Zn", "Zn", "Zn", "Zn", "Zn", "Zn", "Cu", "Cu", "Cu", "Cu", "Cu", "Cu", "Cu", "Zn", "Zn", "Zn", "Zn", "Zn", "Zn", "Zn", "Cu", "Cu", "Cu", "Cu", "Cu", "Cu", "Cu", "Zn", "Zn", "Zn", "Zn", "Zn", "Zn", "Zn", "Cu", "Cu", "Cu", "Cu", "Cu", "Cu", "Cu", "Zn", "Zn", "Zn", "Zn", "Zn", "Zn", "Zn", "Cu", "Cu", "Cu", "Cu", "Cu", "Cu", "Cu"], "positions_A": [[0.083, 0.401, 20.158], [0.08, 2.793, 21.332], [0.099, 2.753, 23.842], [2.113, 1.574, 25.555], [0.099, 0.429, 26.873], [2.096, 3.955, 20.002], [2.108, 6.231, 21.391], [2.114, 6.233, 23.898], [4.124, 5.06, 25.581], [2.111, 3.89, 26.871], [0.097, 7.372, 20.092], [0.085, 9.712, 21.356], [0.099, 9.704, 23.864], [2.114, 8.548, 25.594], [0.1, 7.385, 26.892], [2.1, 10.851, 20.012], [2.088, 13.166, 21.341], [2.11, 13.205, 23.85], [4.126, 12.028, 25.535], [2.113, 10.884, 26.859], [0.075, 14.393, 20.127], [0.081, 16.722, 21.404], [0.1, 16.699, 23.908], [2.112, 15.533, 25.599], [0.098, 14.343, 26.869], [2.099, 17.843, 20.058], [2.096, 20.14, 21.401], [2.111, 20.169, 23.905], [4.126, 19.011, 25.615], [2.113, 17.848, 26.918], [0.004, -0.008, 17.431], [0.007, 2.971, 17.308], [0.003, 5.976, 17.34], [0.003, 8.971, 17.325], [0.009, 11.973, 17.318], [0.006, 14.955, 17.411], [0.012, 17.943, 17.324], [2.019, 1.48, 17.16], [2.018, 4.487, 17.311], [2.017, 7.479, 17.17], [2.019, 10.462, 17.327], [2.021, 13.463, 17.16], [2.023, 16.427, 17.206], [2.022, 19.454, 17.188], [2.014, 0.0, 15.21], [2.014, 2.99, 15.21], [2.014, 5.98, 15.21], [2.014, 8.97, 15.21], [2.014, 11.96, 15.21], [2.014, 14.949, 15.21], [2.014, 17.939, 15.21], [0.0, 1.495, 15.278], [0.0, 4.485, 15.278], [0.0, 7.475, 15.278], [0.0, 10.465, 15.278], [0.0, 13.454, 15.278], [0.0, 16.444, 15.278], [0.0, 19.434, 15.278], [0.0, 0.0, 13.243], [0.0, 2.99, 13.243], [0.0, 5.98, 13.243], [0.0, 8.97, 13.243], [0.0, 11.96, 13.243], [0.0, 14.949, 13.243], [0.0, 17.939, 13.243], [2.014, 1.495, 13.18], [2.014, 4.485, 13.18], [2.014, 7.475, 13.18], [2.014, 10.465, 13.18], [2.014, 13.454, 13.18], [2.014, 16.444, 13.18], [2.014, 19.434, 13.18], [2.014, 0.0, 11.15], [2.014, 2.99, 11.15], [2.014, 5.98, 11.15], [2.014, 8.97, 11.15], [2.014, 11.96, 11.15], [2.014, 14.949, 11.15], [2.014, 17.939, 11.15], [0.0, 1.495, 11.22], [0.0, 4.485, 11.22], [0.0, 7.475, 11.22], [0.0, 10.465, 11.22], [0.0, 13.454, 11.22], [0.0, 16.444, 11.22], [0.0, 19.434, 11.22], [0.0, 0.0, 9.186], [0.0, 2.99, 9.186], [0.0, 5.98, 9.186], [0.0, 8.97, 9.186], [0.0, 11.96, 9.186], [0.0, 14.949, 9.186], [0.0, 17.939, 9.186], [2.014, 1.495, 9.112], [2.014, 4.485, 9.112], [2.014, 7.475, 9.112], [2.014, 10.465, 9.112], [2.014, 13.454, 9.112], [2.014, 16.444, 9.112], [2.014, 19.434, 9.112], [2.014, 0.0, 7.0], [2.014, 2.99, 7.0], [2.014, 5.98, 7.0], [2.014, 8.97, 7.0], [2.014, 11.96, 7.0], [2.014, 14.949, 7.0], [2.014, 17.939, 7.0], [0.0, 1.495, 7.183], [0.0, 4.485, 7.183], [0.0, 7.475, 7.183], [0.0, 10.465, 7.183], [0.0, 13.454, 7.183], [0.0, 16.444, 7.183], [0.0, 19.434, 7.183]]}, "structure_after_dft": {"cell_A": [[4.028, 0.0, 0.0], [0.0, 20.929, 0.0], [0.0, 0.0, 33.918]], "symbols": ["Se", "In", "Se", "In", "Se", "Se", "In", "Se", "In", "Se", "Se", "In", "Se", "In", "Se", "Se", "In", "Se", "In", "Se", "Se", "In", "Se", "In", "Se", "Se", "In", "Se", "In", "Se", "Zn", "Zn", "Zn", "Zn", "Zn", "Zn", "Zn", "Cu", "Cu", "Cu", "Cu", "Cu", "Cu", "Cu", "Zn", "Zn", "Zn", "Zn", "Zn", "Zn", "Zn", "Cu", "Cu", "Cu", "Cu", "Cu", "Cu", "Cu", "Zn", "Zn", "Zn", "Zn", "Zn", "Zn", "Zn", "Cu", "Cu", "Cu", "Cu", "Cu", "Cu", "Cu", "Zn", "Zn", "Zn", "Zn", "Zn", "Zn", "Zn", "Cu", "Cu", "Cu", "Cu", "Cu", "Cu", "Cu", "Zn", "Zn", "Zn", "Zn", "Zn", "Zn", "Zn", "Cu", "Cu", "Cu", "Cu", "Cu", "Cu", "Cu", "Zn", "Zn", "Zn", "Zn", "Zn", "Zn", "Zn", "Cu", "Cu", "Cu", "Cu", "Cu", "Cu", "Cu"], "positions_A": [[0.068, 0.41, 20.116], [0.061, 2.818, 21.264], [0.089, 2.743, 23.788], [2.108, 1.577, 25.502], [0.094, 0.452, 26.854], [2.074, 3.968, 19.929], [2.087, 6.249, 21.312], [2.104, 6.239, 23.829], [4.121, 5.062, 25.489], [2.106, 3.903, 26.804], [0.074, 7.398, 20.007], [0.061, 9.725, 21.301], [0.089, 9.708, 23.82], [2.109, 8.552, 25.525], [0.095, 7.381, 26.826], [2.075, 10.86, 19.958], [2.082, 13.179, 21.292], [2.102, 13.214, 23.813], [4.121, 12.033, 25.48], [2.106, 10.884, 26.813], [0.068, 14.42, 20.087], [0.074, 16.736, 21.392], [0.092, 16.712, 23.909], [2.108, 15.54, 25.566], [0.093, 14.34, 26.838], [2.089, 17.862, 20.062], [2.083, 20.169, 21.386], [2.104, 20.166, 23.901], [4.123, 19.023, 25.611], [2.108, 17.851, 26.915], [0.007, -0.003, 17.392], [0.009, 2.97, 17.264], [0.008, 5.975, 17.298], [0.007, 8.973, 17.288], [0.009, 11.977, 17.269], [0.007, 14.954, 17.378], [0.009, 17.945, 17.295], [2.022, 1.48, 17.182], [2.022, 4.466, 17.334], [2.021, 7.478, 17.193], [2.023, 10.479, 17.346], [2.022, 13.468, 17.18], [2.022, 16.442, 17.216], [2.021, 19.442, 17.206], [2.014, 0.0, 15.243], [2.014, 2.99, 15.243], [2.014, 5.98, 15.243], [2.014, 8.97, 15.243], [2.014, 11.96, 15.243], [2.014, 14.949, 15.243], [2.014, 17.939, 15.243], [0.0, 1.495, 15.267], [0.0, 4.485, 15.267], [0.0, 7.475, 15.267], [0.0, 10.465, 15.267], [0.0, 13.454, 15.267], [0.0, 16.444, 15.267], [0.0, 19.434, 15.267], [0.0, 0.0, 13.248], [0.0, 2.99, 13.248], [0.0, 5.98, 13.248], [0.0, 8.97, 13.248], [0.0, 11.96, 13.248], [0.0, 14.949, 13.248], [0.0, 17.939, 13.248], [2.014, 1.495, 13.222], [2.014, 4.485, 13.222], [2.014, 7.475, 13.222], [2.014, 10.465, 13.222], [2.014, 13.454, 13.222], [2.014, 16.444, 13.222], [2.014, 19.434, 13.222], [2.014, 0.0, 11.191], [2.014, 2.99, 11.191], [2.014, 5.98, 11.191], [2.014, 8.97, 11.191], [2.014, 11.96, 11.191], [2.014, 14.949, 11.191], [2.014, 17.939, 11.191], [0.0, 1.495, 11.232], [0.0, 4.485, 11.232], [0.0, 7.475, 11.232], [0.0, 10.465, 11.232], [0.0, 13.454, 11.232], [0.0, 16.444, 11.232], [0.0, 19.434, 11.232], [0.0, 0.0, 9.21], [0.0, 2.99, 9.21], [0.0, 5.98, 9.21], [0.0, 8.97, 9.21], [0.0, 11.96, 9.21], [0.0, 14.949, 9.21], [0.0, 17.939, 9.21], [2.014, 1.495, 9.154], [2.014, 4.485, 9.154], [2.014, 7.475, 9.154], [2.014, 10.465, 9.154], [2.014, 13.454, 9.154], [2.014, 16.444, 9.154], [2.014, 19.434, 9.154], [2.014, 0.0, 7.055], [2.014, 2.99, 7.055], [2.014, 5.98, 7.055], [2.014, 8.97, 7.055], [2.014, 11.96, 7.055], [2.014, 14.949, 7.055], [2.014, 17.939, 7.055], [0.0, 1.495, 7.23], [0.0, 4.485, 7.23], [0.0, 7.475, 7.23], [0.0, 10.465, 7.23], [0.0, 13.454, 7.23], [0.0, 16.444, 7.23], [0.0, 19.434, 7.23]]}}], "notes_on_the_results": {"notes": ["the sheet is polar, so its ionisation energy and affinity are those of the side that faces the contact; on the free sheet's far side the vacuum level differs from that side's by +1.36 eV, in r²SCAN", "some of the sheet's atoms lie about a bond's length from the contact's, so mixed states may lie in its gap"]}, "run_times": ["starting structure from the learned potential PET-MAD, 2 runs (100 to 114 atoms): 60 to 99 s each on 16 vCPUs (AMD EPYC).", "r²SCAN+rVV10 relaxation in our DFT code, 2 runs (100 to 114 atoms): 806 to 1,914 s each on 60 vCPUs (AMD EPYC, Intel Xeon).", "r²SCAN+rVV10 single point in our DFT code, 2 runs (100 to 114 atoms): 277 to 496 s each on 60 vCPUs (AMD EPYC, Intel Xeon).", "r²SCAN+rVV10 single points on the whole and its two parts in our DFT code, 2 runs (100 to 114 atoms): 728 to 895 s each on 60 vCPUs (AMD EPYC, Intel Xeon)."]}